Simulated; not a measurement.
{"formula": "SrLa2Ir", "space_group": "R-3m", "property": "magnetic ground state among collinear orders", "method": {"name": "r²SCAN", "program": "dft", "known_error": "On metals with no moment on V to Ni or in an f shell in our tests, it told rightly whether a magnet has a net moment or is an antiferromagnet in 4 of 7, gave moments to 7 of 18 that have no magnetic order, and made weak magnets' moments several times too large. Its competing phases and elements may have used any of our builds. Put on one zero, their energies agreed within 0.13 meV per atom in nine of ten, but about one magnetic run in fifty ended in another state."}, "notes": ["The moments are spins alone, and a site's is that within a sphere whose radius is about 0.4 of its atom's shortest bond.", "The values with spin–orbit coupling rest on a further run, with no atom moved and the spins started along c. All the others leave it out.", "The polarisation is averaged over about 0.1 eV.", "This is the lowest state found from five collinear starts."], "caution": "Some of these results are doubtful; see the notes after them.", "structure": {"cell": {"a": 4.254, "c": 31.107}, "sites": [["Sr", "3a", 0, 0, 0], ["La", "6c", 0, 0, 0.2146], ["Ir", "3b", 0, 0, 0.5]], "relaxed_in": "r²SCAN", "starting_structure": "a calculated one from the Alexandria database"}, "values": {"magnetic_order": "ferromagnetic", "kind_of_order_is_decided_in_this_method": false, "net_moment_μB_per_formula_unit": 0.19, "magnetisation_T": 0.013, "site_moments_μB": {"Sr": 0.07}, "spin_polarisation_at_fermi_level_percent": 26, "with_spin_orbit": {"net_spin_moment_μB_per_formula_unit": 0.11}, "without_it_on_the_same_k_points": {"net_spin_moment_μB_per_formula_unit": 0.16}}, "ground_state": {"method": "r²SCAN", "program": "dft", "energy_above_hull_meV_per_atom": 19}, "notes_on_the_results": {"notes": ["Its moments are too faint for the states to be ranked, so the kind of order isn't decided.", "Another structure of this formula, one from Alexandria in space group R3m, lies 19 meV per atom below the crystal.", "DFT often gives a metal weak moments that the real one lacks, so this one's may not be real."]}}